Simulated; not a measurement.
{"formula": "TaV2Pd8", "space_group": "C2/m", "property": "electric field gradients and quadrupole couplings", "method": {"name": "r²SCAN", "program": "our DFT code", "known_error": "In our tests on 74 crystals, none a known magnet or with a U, 83 quadrupole couplings lay typically 10% from the measured ones, but small ones can be far off, and in four salts with nearly degenerate d orbitals Fe's Mössbauer splittings were mostly 1.6 to 3 times too large."}, "notes": ["The gradients are for atoms at rest. Vzz is the tensor's principal value of largest size. A coupling is the size of eQVzz/h, for the isotope's tabulated quadrupole moment Q (Stone, IAEA, INDC(NDS)-0833, 2021). A site's number counts its element's sites in the structure's order.", "Spin–orbit coupling is left out, which can move the gradients at and beside Ta. In our tests it moved some heavy elements' by next to nothing, and Bi's in Bi₂Se₃ by over half.", "The gradients are those of the magnetic state, whose order, uneven filling of the orbitals or slight distortion can give a site a gradient or an asymmetry that the structure's symmetry forbids. Where it makes a site's atoms differ, the largest is given. An NQR line leaves out the hyperfine field of that order, which would split it.", "The remaining notes are on the crystal's structure and ground state.", "r²SCAN can give a metal moments that are too large, or that the real one lacks, and can choose the wrong order."], "caution": "Some of these results are doubtful; see the notes after them.", "values": {"sites": {"Ta": {"Vzz_1e21_V_per_m2": 4.79, "asymmetry": 0.99, "isotope": "181Ta", "quadrupole_coupling_size_MHz": 367, "highest_NQR_line_MHz": 70.4}, "V": {"Vzz_1e21_V_per_m2": -0.78, "asymmetry": 0.88, "Vzz_axis": "at 50° to its shortest bond (to Pd)", "isotope": "51V", "quadrupole_coupling_size_MHz": 0.982, "highest_NQR_line_MHz": 0.193}, "Pd1": {"Vzz_1e21_V_per_m2": 3.62, "asymmetry": 0.41, "isotope": "105Pd", "quadrupole_coupling_size_MHz": 57.8, "highest_NQR_line_MHz": 16.8}, "Pd2": {"Vzz_1e21_V_per_m2": -2.01, "asymmetry": 0.42, "isotope": "105Pd", "quadrupole_coupling_size_MHz": 32.1, "highest_NQR_line_MHz": 9.32}, "Pd3": {"Vzz_1e21_V_per_m2": -8.54, "asymmetry": 0.61, "isotope": "105Pd", "quadrupole_coupling_size_MHz": 136, "highest_NQR_line_MHz": 38.5}, "Pd4": {"Vzz_1e21_V_per_m2": -4.17, "asymmetry": 0.79, "isotope": "105Pd", "quadrupole_coupling_size_MHz": 66.6, "highest_NQR_line_MHz": 18.2}}}, "structure": {"cell": {"a": 14.035, "b": 3.913, "c": 6.221, "beta": 106.73}, "sites": [["Ta", "2a", 0, 0, 0], ["V", "4i", 0.278, 0, 0.3575], ["Pd", "4i", 0.0986, 0, 0.4526], ["Pd", "4i", 0.1813, 0, 0.9165], ["Pd", "4i", 0.3604, 0, 0.8108], ["Pd", "4i", 0.4558, 0, 0.2687]], "relaxed_in": "r²SCAN", "starting_structure": "a calculated one from the Alexandria database"}, "ground_state": {"method": "r²SCAN", "program": "our DFT code", "energy_above_hull_meV_per_atom": 37, "magnetic_order": "antiferromagnetic"}, "notes_on_the_results": {"notes": ["By Löwdin's projections, V's d orbitals hold 3.74 electrons, and dxy + dx²−y² − (dxz + dyz)/2 − dz² is 0.00, with z along the axis of Vzz. These counts move charge from anions to cations, so they compare only between sites with like neighbours, and to about 0.03 electron. A positive imbalance makes Vzz more positive, but uneven p orbitals, which aren't counted, often outweigh it.", "The gradient at Pd1, Pd2, Pd3 and Pd4 is what is left of large parts that cancel. In our repeats of gradients over 0.3 × 10²¹ V/m² that passed our other checks, our DFT code's and VASP's sizes differed by over a quarter at 3 of 36 sites of Pd and 12 of 55 of Pt.", "At Ta, Pd1, Pd2, Pd3 and Pd4, a coarser mesh of k-points may change the gradient by up to a quarter, or by 0.04 × 10²¹ V/m² where it is small.", "Where the asymmetry is near 1, Vzz's sign and axis say little.", "The remaining notes are on the crystal's structure and ground state.", "A non-collinear magnetic order, of which none was calculated, is likely to be lower.", "In its magnetic order, a distortion shifts atoms by up to 0.02 Å, which is averaged out in the structure that is given."]}, "run_times": {"this_property": ["Our DFT code, r²SCAN single point with electric field gradients (22 atoms, 648 k-points, spin-polarised): 3.8 min on 32 vCPUs (AMD EPYC).", "Our DFT code, r²SCAN single point with electric field gradients (22 atoms, 336 k-points, spin-polarised): 3.7 min on 16 vCPUs (AMD EPYC).", "Our DFT code, r²SCAN single point (22 atoms, 320 k-points, spin-polarised): 5.3 min on 16 vCPUs (Intel Xeon).", "Together these used 4.4 vCPU-hours."]}}